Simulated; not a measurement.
{"formula": "Nd4FeOS6", "space_group": "P6_3mc", "property": "band gap", "method": {"name": "HSE06, without phonons or spin–orbit coupling", "program": "our DFT code", "known_error": "In our tests on 44 magnetic insulators of 3d metals, HSE06 missed the measured gap, mostly an edge of absorption, by 0.7 eV on average, and was usually too wide."}, "notes": ["The least direct gap is taken within one spin.", "HSE06's band edges were sought on its k-mesh, at points where the ground state's bands lie at or near their edges, and where its own levels pointed to a narrower gap. So a place that symmetry doesn't fix is usually taken from those bands, and is only rough.", "Real 4f levels can lie within the gap, and absorb light below it.", "Excitations within a partly filled d shell can absorb light far below this gap.", "Coordinates of k are in the reciprocal axes of the conventional cell.", "The remaining notes are on the crystal's structure and ground state.", "Nd is calculated as trivalent, with its 4f electrons held in the core, so their moment and levels are left out. Its PAW file is pslibrary's, regenerated with an added f projector that was set by agreement with VASP.", "r²SCAN can choose the wrong magnetic order, or give one to a crystal that really has none."], "caution": "The crystal's structure or ground state is in some doubt; see the notes after the results.", "structure": {"cell": {"a": 9.341, "c": 6.719}, "sites": [["Nd", "2b", "1/3", "2/3", 0], ["Nd", "6c", 0.1976, 0.8024, 0.4689], ["Fe", "2a", 0, 0, 0.292], ["O", "2b", "1/3", "2/3", 0.3448], ["S", "6c", 0.1215, 0.8785, 0.0727], ["S", "6c", 0.4691, 0.5309, 0.7478]], "relaxed_in": "r²SCAN", "starting_structure": "a calculated one from the Materials Project"}, "values": {"band_gap_eV": 2.59, "gap_type": "between opposite spins", "valence_top_at": "near k = (0.33, 0, 0.33)", "conduction_bottom_at": "M", "least_direct_gap_eV": 2.68, "least_direct_gap_at": "M"}, "ground_state": {"method": "r²SCAN", "program": "our DFT code", "energy_above_hull_meV_per_atom": 37, "band_gap_eV": 0.75, "magnetic_order_without_4f_moments": "ferromagnetic", "kind_of_order_is_decided_in_this_method": false}, "notes_on_the_results": {"notes": ["The valence top is in the majority spin, and the conduction bottom in the other.", "The remaining notes are on the crystal's structure and ground state.", "The magnetic order is undecided, since an order that lay near or below parallel spins in rougher runs has no final run on this structure.", "A distortion to a lower symmetry strains the crystal by up to 0.8% and shifts atoms by up to 0.09 Å, which is averaged out in the structure that is given."]}, "run_times": {"this_property": ["Our DFT code, HSE06 single point with band energies (24 atoms, 18 k-points, bands at 7 k-points, spin-polarised): 26 min on 16 vCPUs (AMD EPYC)."]}}